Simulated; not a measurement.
{"material": "amorphous Mg₀.₆B₀.₄O₁.₂ on GaN", "family": "amorphous insulators on GaN and silicon carbide", "design": {"channel": "GaN", "host": "Mg", "guest": "B", "share": 0.4, "nitrogen": 0}, "what": "one periodic stack of amorphous Mg₀.₆B₀.₄O₁.₂ and GaN(0001), with two interfaces", "formula": "Ga120Mg39B26H18N120O87", "method": "Quenched from the melt with the learned potential PET-MAD, and partly relaxed in r²SCAN with the channel's inner planes held. The barriers use this stack's line-up, HSE06 edges for the channel, and dielectric-dependent PBE0 edges for the vibrating glass. The channel is two mirrored halves, whose backs are capped with hydrogen and face each other across a gap.", "check_against_measurements": {"summary": "Barriers for holes were compared with 18 photoemission values from three groups, mostly of simple oxides on GaN. A change of insulator within one group's values was 0.63 eV off, against 1.03 eV for predicting no change, but among the metal oxides alone it was hardly better than predicting no change. Barriers for electrons failed the same check (1.6 eV off, no better than no change), and oxynitrides, the interface's own dipole and the other properties are unchecked.", "properties": {"barrier for holes": {"bar": "missed, with an error in a change of 0.63 eV, where 0.5 was allowed and predicting no change gives 1.03", "least_change_taken_as_resolved": "0.65 eV"}}, "failed": {"barrier for electrons": "an error in a change of 1.63 eV, against a bar of 0.50 and 1.60 for predicting no change"}}, "known_limit": "Against 12 measured cases on GaN and SiC, ten of this method's conduction edges were within about 0.8 eV, as often high as low. MgO's was about 3 eV too low, and that of an oxide of Al and Ti 1.5 eV too high. So a change in the barrier for electrons between insulators was no better than predicting none.", "caveats": ["By our own rule, a cell is partly crystallised if its cations' strongest Bragg peak is over half a perfect crystal's. Glassy ones have 0.15 to 0.4 of it, and some lie between.", "The hybrid's gaps of these glasses can miss those of real films by about 2 eV either way. Silica's is 9.9 eV against a measured 8.9 (Afanas'ev and Stesmans, 2000), and MgO's barriers on GaN are 2.3 eV for holes and 0.1 for electrons, against a measured 1.2 and 2.8 (Supardan and colleagues, 2019)."], "why_null": "On GaN, this method put the conduction edge about 3 eV too low for MgO, and 1.5 eV too high for an oxide of Al and Ti, so it gives no barrier for electrons for insulators like those.", "against_photoemission": "This very pair wasn't compared. In the check's MgO on GaN, the insulator's conduction edge over the channel's valence edge is 2.91 eV below one group's measured value, and the barrier for holes is 1.12 eV above one group's measured value. This design may miss by another amount.", "quench_ps": 14.1, "partly_crystallised": false, "strongest_bragg_peak_of_the_cations": 0.159, "barriers_ev": {"electrons": null, "holes": 1.07}, "r2scan_gap_at_one_k_point_ev": 1.42, "largest_force_left_ev_angstrom": 0.038, "structure_from_learned_potential": {"lattice_angstrom": [[9.567, 5.524, 0.0], [-9.567, 5.524, 0.0], [0.0, 0.0, 48.216]], "sites_fractional": [["Ga", 0.0119, 0.4988, 0.5822], ["Ga", 0.1589, 0.8331, 0.5797], ["Ga", 0.0025, 0.996, 0.5805], ["Ga", 0.1643, 0.3305, 0.5804], ["Ga", 0.3397, 0.6736, 0.5816], ["Ga", 0.3373, 0.168, 0.5821], ["Ga", 0.4935, 0.4943, 0.5834], ["Ga", 0.6686, 0.83, 0.5789], ["Ga", 0.5024, 0.0005, 0.575], ["Ga", 0.6721, 0.3342, 0.5839], ["Ga", 0.8259, 0.6596, 0.5856], ["Ga", 0.8371, 0.1663, 0.5841], ["N", 0.1725, 0.6728, 0.5687], ["N", 0.3331, 0.9987, 0.5686], ["N", 0.1696, 0.1653, 0.5686], ["N", 0.3312, 0.5025, 0.569], ["N", 0.5044, 0.8359, 0.5663], ["N", 0.5039, 0.3317, 0.5689], ["N", 0.6624, 0.6586, 0.5685], ["N", 0.8366, 0.0002, 0.569], ["N", 0.6704, 0.167, 0.5692], ["N", 0.8419, 0.5009, 0.5706], ["N", 0.9903, 0.8252, 0.5679], ["N", 0.9984, 0.3291, 0.5676], ["Ga", 0.1673, 0.6669, 0.528], ["Ga", 0.3321, 0.0003, 0.5272], ["Ga", 0.1672, 0.1667, 0.5279], ["Ga", 0.3338, 0.5005, 0.5283], ["Ga", 0.5003, 0.8322, 0.5263], ["Ga", 0.5012, 0.3337, 0.5286], ["Ga", 0.6665, 0.6642, 0.5283], ["Ga", 0.8341, 0.001, 0.5282], ["Ga", 0.6697, 0.1694, 0.5278], ["Ga", 0.835, 0.5011, 0.5294], ["Ga", 0.997, 0.8312, 0.5278], ["Ga", 0.9995, 0.3329, 0.5278], ["N", 0.0, 0.5, 0.5148], ["N", 0.1667, 0.8333, 0.5148], ["N", 0.0, 0.0, 0.5148], ["N", 0.1667, 0.3333, 0.5148], ["N", 0.3333, 0.6667, 0.5148], ["N", 0.3333, 0.1667, 0.5148], ["N", 0.5, 0.5, 0.5148], ["N", 0.6667, 0.8333, 0.5148], ["N", 0.5, 0.0, 0.5148], ["N", 0.6667, 0.3333, 0.5148], ["N", 0.8333, 0.6667, 0.5148], ["N", 0.8333, 0.1667, 0.5148], ["Ga", 0.0, 0.5, 0.4742], ["Ga", 0.1667, 0.8333, 0.4742], ["Ga", 0.0, 0.0, 0.4742], ["Ga", 0.1667, 0.3333, 0.4742], ["Ga", 0.3333, 0.6667, 0.4742], ["Ga", 0.3333, 0.1667, 0.4742], ["Ga", 0.5, 0.5, 0.4742], ["Ga", 0.6667, 0.8333, 0.4742], ["Ga", 0.5, 0.0, 0.4742], ["Ga", 0.6667, 0.3333, 0.4742], ["Ga", 0.8333, 0.6667, 0.4742], ["Ga", 0.8333, 0.1667, 0.4742], ["N", 0.1667, 0.6667, 0.4609], ["N", 0.3333, 1.0, 0.4609], ["N", 0.1667, 0.1667, 0.4609], ["N", 0.3333, 0.5, 0.4609], ["N", 0.5, 0.8333, 0.4609], ["N", 0.5, 0.3333, 0.4609], ["N", 0.6667, 0.6667, 0.4609], ["N", 0.8333, 1.0, 0.4609], ["N", 0.6667, 0.1667, 0.4609], ["N", 0.8333, 0.5, 0.4609], ["N", 0.0, 0.8333, 0.4609], ["N", 1.0, 0.3333, 0.4609], ["Ga", 0.1667, 0.6667, 0.4203], ["Ga", 0.3333, 1.0, 0.4203], ["Ga", 0.1667, 0.1667, 0.4203], ["Ga", 0.3333, 0.5, 0.4203], ["Ga", 0.5, 0.8333, 0.4203], ["Ga", 0.5, 0.3333, 0.4203], ["Ga", 0.6667, 0.6667, 0.4203], ["Ga", 0.8333, 1.0, 0.4203], ["Ga", 0.6667, 0.1667, 0.4203], ["Ga", 0.8333, 0.5, 0.4203], ["Ga", 0.0, 0.8333, 0.4203], ["Ga", 1.0, 0.3333, 0.4203], ["N", 0.0, 0.5, 0.407], ["N", 0.1667, 0.8333, 0.407], ["N", 0.0, 0.0, 0.407], ["N", 0.1667, 0.3333, 0.407], ["N", 0.3333, 0.6667, 0.407], ["N", 0.3333, 0.1667, 0.407], ["N", 0.5, 0.5, 0.407], ["N", 0.6667, 0.8333, 0.407], ["N", 0.5, 0.0, 0.407], ["N", 0.6667, 0.3333, 0.407], ["N", 0.8333, 0.6667, 0.407], ["N", 0.8333, 0.1667, 0.407], ["Ga", 0.0, 0.5, 0.3665], ["Ga", 0.1667, 0.8333, 0.3665], ["Ga", 0.0, 0.0, 0.3665], ["Ga", 0.1667, 0.3333, 0.3665], ["Ga", 0.3333, 0.6667, 0.3665], ["Ga", 0.3333, 0.1667, 0.3665], ["Ga", 0.5, 0.5, 0.3665], ["Ga", 0.6667, 0.8333, 0.3665], ["Ga", 0.5, 0.0, 0.3665], ["Ga", 0.6667, 0.3333, 0.3665], ["Ga", 0.8333, 0.6667, 0.3665], ["Ga", 0.8333, 0.1667, 0.3665], ["N", 0.1667, 0.6667, 0.3532], ["N", 0.3333, 1.0, 0.3532], ["N", 0.1667, 0.1667, 0.3532], ["N", 0.3333, 0.5, 0.3532], ["N", 0.5, 0.8333, 0.3532], ["N", 0.5, 0.3333, 0.3532], ["N", 0.6667, 0.6667, 0.3532], ["N", 0.8333, 1.0, 0.3532], ["N", 0.6667, 0.1667, 0.3532], ["N", 0.8333, 0.5, 0.3532], ["N", 0.0, 0.8333, 0.3532], ["N", 1.0, 0.3333, 0.3532], ["H", 0.3333, 1.0, 0.332], ["H", 0.1667, 0.1667, 0.332], ["H", 0.3333, 0.5, 0.332], ["H", 0.5, 0.8333, 0.332], ["H", 0.6667, 0.6667, 0.332], ["H", 0.6667, 0.1667, 0.332], ["H", 0.8333, 0.5, 0.332], ["H", 0.0, 0.8333, 0.332], ["H", 1.0, 0.3333, 0.332], ["Ga", 0.0035, 0.4987, 0.9984], ["Ga", 0.1655, 0.8308, 0.9964], ["Ga", 0.9991, 0.9952, 0.001], ["Ga", 0.1718, 0.3268, 0.001], ["Ga", 0.3368, 0.6589, 0.9983], ["Ga", 0.3282, 0.1618, 1.0], ["Ga", 0.4988, 0.4957, 0.0012], ["Ga", 0.6659, 0.8289, 0.0078], ["Ga", 0.5022, 0.0036, 0.0023], ["Ga", 0.6687, 0.3272, 0.0022], ["Ga", 0.8334, 0.6628, 0.9998], ["Ga", 0.8396, 0.1636, 0.0004], ["N", 0.1718, 0.667, 0.011], ["N", 0.3296, 0.9955, 0.0131], ["N", 0.1628, 0.1592, 0.0148], ["N", 0.3326, 0.4956, 0.0145], ["N", 0.4989, 0.832, 0.0128], ["N", 0.4997, 0.3279, 0.0131], ["N", 0.6671, 0.663, 0.0143], ["N", 0.8325, 0.9957, 0.0147], ["N", 0.6742, 0.1635, 0.0146], ["N", 0.8354, 0.4962, 0.0133], ["N", 0.0015, 0.8296, 0.0129], ["N", 0.0047, 0.3324, 0.0127], ["Ga", 0.1673, 0.6673, 0.0525], ["Ga", 0.331, 0.9989, 0.0535], ["Ga", 0.1665, 0.1661, 0.0545], ["Ga", 0.3328, 0.4996, 0.0542], ["Ga", 0.4976, 0.8327, 0.0545], ["Ga", 0.4994, 0.3321, 0.0538], ["Ga", 0.6672, 0.6644, 0.055], ["Ga", 0.8351, 0.0015, 0.0552], ["Ga", 0.6683, 0.1666, 0.0546], ["Ga", 0.8344, 0.4997, 0.0537], ["Ga", 0.0011, 0.8329, 0.0534], ["Ga", 0.0011, 0.3342, 0.0534], ["N", 0.0, 0.5, 0.0671], ["N", 0.1667, 0.8333, 0.0671], ["N", 0.0, 0.0, 0.0671], ["N", 0.1667, 0.3333, 0.0671], ["N", 0.3333, 0.6667, 0.0671], ["N", 0.3333, 0.1667, 0.0671], ["N", 0.5, 0.5, 0.0671], ["N", 0.6667, 0.8333, 0.0671], ["N", 0.5, 0.0, 0.0671], ["N", 0.6667, 0.3333, 0.0671], ["N", 0.8333, 0.6667, 0.0671], ["N", 0.8333, 0.1667, 0.0671], ["Ga", 0.0, 0.5, 0.1077], ["Ga", 0.1667, 0.8333, 0.1077], ["Ga", 0.0, 0.0, 0.1077], ["Ga", 0.1667, 0.3333, 0.1077], ["Ga", 0.3333, 0.6667, 0.1077], ["Ga", 0.3333, 0.1667, 0.1077], ["Ga", 0.5, 0.5, 0.1077], ["Ga", 0.6667, 0.8333, 0.1077], ["Ga", 0.5, 0.0, 0.1077], ["Ga", 0.6667, 0.3333, 0.1077], ["Ga", 0.8333, 0.6667, 0.1077], ["Ga", 0.8333, 0.1667, 0.1077], ["N", 0.1667, 0.6667, 0.121], ["N", 0.3333, 1.0, 0.121], ["N", 0.1667, 0.1667, 0.121], ["N", 0.3333, 0.5, 0.121], ["N", 0.5, 0.8333, 0.121], ["N", 0.5, 0.3333, 0.121], ["N", 0.6667, 0.6667, 0.121], ["N", 0.8333, 1.0, 0.121], ["N", 0.6667, 0.1667, 0.121], ["N", 0.8333, 0.5, 0.121], ["N", 0.0, 0.8333, 0.121], ["N", 1.0, 0.3333, 0.121], ["Ga", 0.1667, 0.6667, 0.1616], ["Ga", 0.3333, 1.0, 0.1616], ["Ga", 0.1667, 0.1667, 0.1616], ["Ga", 0.3333, 0.5, 0.1616], ["Ga", 0.5, 0.8333, 0.1616], ["Ga", 0.5, 0.3333, 0.1616], ["Ga", 0.6667, 0.6667, 0.1616], ["Ga", 0.8333, 1.0, 0.1616], ["Ga", 0.6667, 0.1667, 0.1616], ["Ga", 0.8333, 0.5, 0.1616], ["Ga", 0.0, 0.8333, 0.1616], ["Ga", 1.0, 0.3333, 0.1616], ["N", 0.0, 0.5, 0.1749], ["N", 0.1667, 0.8333, 0.1749], ["N", 0.0, 0.0, 0.1749], ["N", 0.1667, 0.3333, 0.1749], ["N", 0.3333, 0.6667, 0.1749], ["N", 0.3333, 0.1667, 0.1749], ["N", 0.5, 0.5, 0.1749], ["N", 0.6667, 0.8333, 0.1749], ["N", 0.5, 0.0, 0.1749], ["N", 0.6667, 0.3333, 0.1749], ["N", 0.8333, 0.6667, 0.1749], ["N", 0.8333, 0.1667, 0.1749], ["Ga", 0.0, 0.5, 0.2155], ["Ga", 0.1667, 0.8333, 0.2155], ["Ga", 0.0, 0.0, 0.2155], ["Ga", 0.1667, 0.3333, 0.2155], ["Ga", 0.3333, 0.6667, 0.2155], ["Ga", 0.3333, 0.1667, 0.2155], ["Ga", 0.5, 0.5, 0.2155], ["Ga", 0.6667, 0.8333, 0.2155], ["Ga", 0.5, 0.0, 0.2155], ["Ga", 0.6667, 0.3333, 0.2155], ["Ga", 0.8333, 0.6667, 0.2155], ["Ga", 0.8333, 0.1667, 0.2155], ["N", 0.1667, 0.6667, 0.2287], ["N", 0.3333, 1.0, 0.2287], ["N", 0.1667, 0.1667, 0.2287], ["N", 0.3333, 0.5, 0.2287], ["N", 0.5, 0.8333, 0.2287], ["N", 0.5, 0.3333, 0.2287], ["N", 0.6667, 0.6667, 0.2287], ["N", 0.8333, 1.0, 0.2287], ["N", 0.6667, 0.1667, 0.2287], ["N", 0.8333, 0.5, 0.2287], ["N", 0.0, 0.8333, 0.2287], ["N", 1.0, 0.3333, 0.2287], ["H", 0.3333, 1.0, 0.2499], ["H", 0.1667, 0.1667, 0.2499], ["H", 0.3333, 0.5, 0.2499], ["H", 0.5, 0.8333, 0.2499], ["H", 0.6667, 0.6667, 0.2499], ["H", 0.6667, 0.1667, 0.2499], ["H", 0.8333, 0.5, 0.2499], ["H", 0.0, 0.8333, 0.2499], ["H", 1.0, 0.3333, 0.2499], ["B", 0.4015, 0.7908, 0.7136], ["B", 0.1832, 0.8126, 0.6902], ["Mg", 0.7459, 0.337, 0.8042], ["B", 0.0068, 0.4173, 0.8327], ["O", 0.686, 0.1351, 0.8097], ["Mg", 0.8753, 0.3026, 0.6989], ["O", 0.3408, 0.8174, 0.8199], ["Mg", 0.9654, 0.8148, 0.9422], ["B", 0.5699, 0.1789, 0.952], ["B", 0.2594, 0.7496, 0.7587], ["Mg", 0.1234, 0.7104, 0.8079], ["O", 0.5272, 0.5809, 0.8671], ["O", 0.0956, 0.5102, 0.6167], ["O", 0.8364, 0.0648, 0.8583], ["O", 0.5045, 0.0507, 0.9659], ["O", 0.4546, 0.2363, 0.6612], ["O", 0.6805, 0.3361, 0.6214], ["O", 0.9294, 0.457, 0.6708], ["B", 0.1246, 0.4216, 0.8972], ["Mg", 0.9815, 0.963, 0.6886], ["O", 0.6695, 0.1366, 0.884], ["Mg", 0.234, 0.0238, 0.7764], ["Mg", 0.6347, 0.489, 0.8549], ["Mg", 0.1441, 0.6982, 0.9261], ["O", 0.4322, 0.0852, 0.7801], ["O", 0.1084, 0.1683, 0.671], ["Mg", 0.6225, 0.463, 0.6368], ["B", 0.2532, 0.2431, 0.9479], ["O", 0.8814, 0.1493, 0.9631], ["Mg", 0.032, 0.3371, 0.946], ["B", 0.2744, 0.3168, 0.8098], ["B", 0.1747, 0.3426, 0.8526], ["Mg", 0.7546, 0.174, 0.8469], ["O", 0.7131, 0.1585, 0.6769], ["Mg", 0.8265, 0.4875, 0.9472], ["O", 0.8782, 0.6748, 0.7599], ["O", 0.0361, 0.8667, 0.659], ["Mg", 0.1388, 0.5381, 0.6839], ["O", 0.0565, 0.3269, 0.8408], ["Mg", 0.0475, 0.8222, 0.7391], ["O", 0.5829, 0.3462, 0.8246], ["Mg", 0.4057, 0.4153, 0.8968], ["O", 0.2843, 0.4335, 0.7983], ["B", 0.6785, 0.5655, 0.6909], ["O", 0.9389, 0.7112, 0.808], ["Mg", 0.7767, 0.4944, 0.7428], ["B", 0.299, 0.885, 0.839], ["Mg", 0.9564, 0.6502, 0.6702], ["O", 0.3398, 0.8531, 0.913], ["O", 0.4323, 0.0295, 0.6408], ["O", 0.4525, 0.1554, 0.7161], ["O", 0.851, 0.1763, 0.6215], ["O", 0.9518, 0.9307, 0.7284], ["O", 0.6461, 0.8121, 0.6166], ["O", 0.8013, 0.6766, 0.6833], ["B", 0.8656, 0.5893, 0.8955], ["O", 0.1422, 0.8486, 0.6179], ["O", 0.1815, 0.3046, 0.9628], ["Mg", 0.3833, 0.6683, 0.8026], ["Mg", 0.7983, 0.2926, 0.6449], ["O", 0.7906, 0.4606, 0.9082], ["O", 0.8875, 0.4022, 0.7333], ["O", 0.4926, 0.5095, 0.9643], ["O", 0.9977, 0.4853, 0.9603], ["O", 0.5369, 0.761, 0.6585], ["O", 0.2564, 0.6358, 0.7706], ["Mg", 0.4226, 0.2075, 0.8474], ["B", 0.9314, 0.7565, 0.7825], ["O", 0.9269, 0.9141, 0.8529], ["Mg", 0.4856, 0.9606, 0.8831], ["Mg", 0.4906, 0.2844, 0.7892], ["O", 0.1611, 0.8274, 0.8432], ["O", 0.5147, 0.1715, 0.9271], ["O", 0.3049, 0.3621, 0.6897], ["O", 0.1741, 0.5518, 0.9076], ["B", 0.8518, 0.2981, 0.7526], ["O", 0.1921, 0.7357, 0.6689], ["O", 0.4603, 0.4579, 0.62], ["O", 0.675, 0.3028, 0.9637], ["O", 0.2723, 0.2632, 0.9212], ["Mg", 0.4108, 0.5748, 0.6767], ["O", 0.5077, 0.9081, 0.7013], ["Mg", 0.4653, 0.3313, 0.6967], ["O", 0.0042, 0.3087, 0.9059], ["Mg", 0.338, 0.9944, 0.939], ["O", 0.5055, 0.3284, 0.8786], ["O", 0.8314, 0.609, 0.8694], ["O", 0.943, 0.0772, 0.7652], ["O", 0.7928, 0.6457, 0.6232], ["B", 0.065, 0.8998, 0.6321], ["O", 0.3397, 0.6564, 0.7044], ["O", 0.1781, 0.8002, 0.7701], ["O", 0.1526, 0.323, 0.6193], ["O", 0.325, 0.1564, 0.6205], ["B", 0.316, 0.0413, 0.7168], ["O", 0.4404, 0.5722, 0.9218], ["O", 0.2224, 0.0197, 0.7359], ["O", 0.0709, 0.7412, 0.7066], ["O", 0.7462, 0.1633, 0.747], ["Mg", 0.6312, 0.2822, 0.8972], ["O", 0.8719, 0.3761, 0.8376], ["Mg", 0.839, 0.1199, 0.8962], ["O", 0.846, 0.0004, 0.9242], ["O", 0.6498, 0.4775, 0.7129], ["O", 0.2373, 0.5001, 0.6528], ["B", 0.4354, 0.5738, 0.9496], ["O", 0.9549, 0.9722, 0.9633], ["O", 0.7767, 0.9286, 0.8177], ["B", 0.8908, 0.0387, 0.9496], ["B", 0.1583, 0.2884, 0.6876], ["B", 0.5245, 0.7717, 0.6309], ["B", 0.9598, 0.9777, 0.7548], ["Mg", 0.1227, 0.4443, 0.7823], ["B", 0.8522, 0.9678, 0.8444], ["Mg", 0.5076, 0.0777, 0.6819], ["Mg", 0.2945, 0.83, 0.6369], ["Mg", 0.6703, 0.9575, 0.6786], ["Mg", 0.9654, 0.7715, 0.8476], ["O", 0.157, 0.8396, 0.9575], ["O", 0.286, 0.9545, 0.6932], ["Mg", 0.5685, 0.1616, 0.7494], ["Mg", 0.302, 0.3061, 0.6429], ["O", 0.5668, 0.5255, 0.6725], ["O", 0.6577, 0.3493, 0.7681], ["O", 0.2157, 0.4029, 0.8783], ["O", 0.293, 0.2171, 0.797], ["O", 0.3994, 0.749, 0.6183], ["B", 0.1598, 0.4474, 0.6298], ["O", 0.2562, 0.2974, 0.8394], ["O", 0.5728, 0.8542, 0.7902], ["Mg", 0.4998, 0.9873, 0.8026], ["O", 0.0155, 0.9807, 0.619], ["O", 0.3477, 0.8236, 0.7373], ["Mg", 0.9568, 0.1049, 0.6417], ["O", 0.4943, 0.7811, 0.8743], ["Mg", 0.7973, 0.0923, 0.7831], ["O", 0.4021, 0.0126, 0.8497], ["O", 0.8327, 0.6521, 0.9628], ["O", 0.8305, 0.9517, 0.6665], ["O", 0.2921, 0.1556, 0.9625], ["Mg", 0.38, 0.6963, 0.908], ["B", 0.6388, 0.8401, 0.8126], ["Mg", 0.7536, 0.7668, 0.6491], ["O", 0.0744, 0.3349, 0.698], ["B", 0.5279, 0.6974, 0.8592], ["O", 0.5515, 0.7256, 0.8295], ["O", 0.9745, 0.6961, 0.9111], ["O", 0.0971, 0.53, 0.8176], ["B", 0.4086, 0.1396, 0.64], ["O", 0.9206, 0.3236, 0.7777], ["O", 0.3751, 0.6494, 0.9614], ["O", 0.0087, 0.9059, 0.7759]]}, "structure_after_r2scan": {"lattice_angstrom": [[9.567, 5.524, 0.0], [-9.567, 5.524, 0.0], [0.0, 0.0, 48.216]], "sites_fractional": [["Ga", 0.0082, 0.5007, 0.5819], ["Ga", 0.1582, 0.8356, 0.5804], ["Ga", 0.0017, 0.9995, 0.5804], ["Ga", 0.1642, 0.3351, 0.581], ["Ga", 0.3374, 0.6781, 0.5806], ["Ga", 0.3365, 0.1709, 0.5825], ["Ga", 0.4932, 0.4982, 0.583], ["Ga", 0.6663, 0.8304, 0.5796], ["Ga", 0.5011, 0.0007, 0.5755], ["Ga", 0.6698, 0.3364, 0.5837], ["Ga", 0.8254, 0.662, 0.5857], ["Ga", 0.8358, 0.1693, 0.584], ["N", 0.1695, 0.6749, 0.5684], ["N", 0.3325, 0.0013, 0.5689], ["N", 0.1695, 0.1695, 0.5687], ["N", 0.3302, 0.5063, 0.5688], ["N", 0.5049, 0.8378, 0.5657], ["N", 0.5021, 0.334, 0.5687], ["N", 0.6628, 0.6617, 0.5684], ["N", 0.8343, 0.0013, 0.5693], ["N", 0.6687, 0.1686, 0.5692], ["N", 0.8397, 0.5031, 0.5702], ["N", 0.9904, 0.8284, 0.568], ["N", 0.9982, 0.3315, 0.5675], ["Ga", 0.1667, 0.6672, 0.5281], ["Ga", 0.332, 0.0005, 0.5276], ["Ga", 0.1673, 0.1675, 0.5282], ["Ga", 0.3335, 0.5008, 0.5284], ["Ga", 0.5007, 0.8327, 0.5262], ["Ga", 0.5009, 0.3339, 0.5287], ["Ga", 0.6666, 0.6648, 0.5285], ["Ga", 0.8336, 0.001, 0.5285], ["Ga", 0.6692, 0.1693, 0.5281], ["Ga", 0.8346, 0.5015, 0.5294], ["Ga", 0.9969, 0.8313, 0.5281], ["Ga", 0.9996, 0.3331, 0.5279], ["N", 0.0, 0.5, 0.5148], ["N", 0.1667, 0.8333, 0.5148], ["N", 0.0, 0.0, 0.5148], ["N", 0.1667, 0.3333, 0.5148], ["N", 0.3333, 0.6667, 0.5148], ["N", 0.3333, 0.1667, 0.5148], ["N", 0.5, 0.5, 0.5148], ["N", 0.6667, 0.8333, 0.5148], ["N", 0.5, 0.0, 0.5148], ["N", 0.6667, 0.3333, 0.5148], ["N", 0.8333, 0.6667, 0.5148], ["N", 0.8333, 0.1667, 0.5148], ["Ga", 0.0, 0.5, 0.4742], ["Ga", 0.1667, 0.8333, 0.4742], ["Ga", 0.0, 0.0, 0.4742], ["Ga", 0.1667, 0.3333, 0.4742], ["Ga", 0.3333, 0.6667, 0.4742], ["Ga", 0.3333, 0.1667, 0.4742], ["Ga", 0.5, 0.5, 0.4742], ["Ga", 0.6667, 0.8333, 0.4742], ["Ga", 0.5, 0.0, 0.4742], ["Ga", 0.6667, 0.3333, 0.4742], ["Ga", 0.8333, 0.6667, 0.4742], ["Ga", 0.8333, 0.1667, 0.4742], ["N", 0.1667, 0.6667, 0.4609], ["N", 0.3333, 1.0, 0.4609], ["N", 0.1667, 0.1667, 0.4609], ["N", 0.3333, 0.5, 0.4609], ["N", 0.5, 0.8333, 0.4609], ["N", 0.5, 0.3333, 0.4609], ["N", 0.6667, 0.6667, 0.4609], ["N", 0.8333, 1.0, 0.4609], ["N", 0.6667, 0.1667, 0.4609], ["N", 0.8333, 0.5, 0.4609], ["N", 0.0, 0.8333, 0.4609], ["N", 1.0, 0.3333, 0.4609], ["Ga", 0.1667, 0.6667, 0.4203], ["Ga", 0.3333, 1.0, 0.4203], ["Ga", 0.1667, 0.1667, 0.4203], ["Ga", 0.3333, 0.5, 0.4203], ["Ga", 0.5, 0.8333, 0.4203], ["Ga", 0.5, 0.3333, 0.4203], ["Ga", 0.6667, 0.6667, 0.4203], ["Ga", 0.8333, 1.0, 0.4203], ["Ga", 0.6667, 0.1667, 0.4203], ["Ga", 0.8333, 0.5, 0.4203], ["Ga", 0.0, 0.8333, 0.4203], ["Ga", 1.0, 0.3333, 0.4203], ["N", 0.0, 0.5, 0.407], ["N", 0.1667, 0.8333, 0.407], ["N", 0.0, 0.0, 0.407], ["N", 0.1667, 0.3333, 0.407], ["N", 0.3333, 0.6667, 0.407], ["N", 0.3333, 0.1667, 0.407], ["N", 0.5, 0.5, 0.407], ["N", 0.6667, 0.8333, 0.407], ["N", 0.5, 0.0, 0.407], ["N", 0.6667, 0.3333, 0.407], ["N", 0.8333, 0.6667, 0.407], ["N", 0.8333, 0.1667, 0.407], ["Ga", 0.0, 0.5, 0.3665], ["Ga", 0.1667, 0.8333, 0.3665], ["Ga", 0.0, 0.0, 0.3665], ["Ga", 0.1667, 0.3333, 0.3665], ["Ga", 0.3333, 0.6667, 0.3665], ["Ga", 0.3333, 0.1667, 0.3665], ["Ga", 0.5, 0.5, 0.3665], ["Ga", 0.6667, 0.8333, 0.3665], ["Ga", 0.5, 0.0, 0.3665], ["Ga", 0.6667, 0.3333, 0.3665], ["Ga", 0.8333, 0.6667, 0.3665], ["Ga", 0.8333, 0.1667, 0.3665], ["N", 0.1667, 0.6667, 0.3532], ["N", 0.3333, 1.0, 0.3532], ["N", 0.1667, 0.1667, 0.3532], ["N", 0.3333, 0.5, 0.3532], ["N", 0.5, 0.8333, 0.3532], ["N", 0.5, 0.3333, 0.3532], ["N", 0.6667, 0.6667, 0.3532], ["N", 0.8333, 1.0, 0.3532], ["N", 0.6667, 0.1667, 0.3532], ["N", 0.8333, 0.5, 0.3532], ["N", 0.0, 0.8333, 0.3532], ["N", 1.0, 0.3333, 0.3532], ["H", 0.3333, 1.0, 0.332], ["H", 0.1667, 0.1667, 0.332], ["H", 0.3333, 0.5, 0.332], ["H", 0.5, 0.8333, 0.332], ["H", 0.6667, 0.6667, 0.332], ["H", 0.6667, 0.1667, 0.332], ["H", 0.8333, 0.5, 0.332], ["H", 0.0, 0.8333, 0.332], ["H", 1.0, 0.3333, 0.332], ["Ga", 0.0017, 0.4993, 0.9988], ["Ga", 0.1644, 0.8328, 0.9961], ["Ga", 0.9965, 0.9964, 0.0005], ["Ga", 0.1704, 0.3286, 0.001], ["Ga", 0.3352, 0.6613, 0.9987], ["Ga", 0.3269, 0.1639, 0.9995], ["Ga", 0.4975, 0.4982, 0.0004], ["Ga", 0.6649, 0.8307, 0.0072], ["Ga", 0.5013, 0.0062, 0.0017], ["Ga", 0.6677, 0.3292, 0.0018], ["Ga", 0.8325, 0.6637, 0.0], ["Ga", 0.8385, 0.1652, 0.0005], ["N", 0.1702, 0.6688, 0.0112], ["N", 0.329, 0.9979, 0.0129], ["N", 0.1614, 0.1602, 0.0145], ["N", 0.3318, 0.4972, 0.0145], ["N", 0.4984, 0.8349, 0.0129], ["N", 0.4986, 0.3302, 0.0127], ["N", 0.6659, 0.6645, 0.0141], ["N", 0.8316, 0.9972, 0.0147], ["N", 0.6731, 0.1654, 0.0144], ["N", 0.8339, 0.4972, 0.0137], ["N", 0.0005, 0.8319, 0.0128], ["N", 0.0038, 0.3332, 0.0131], ["Ga", 0.167, 0.6676, 0.0524], ["Ga", 0.3309, 0.9992, 0.0532], ["Ga", 0.1662, 0.1661, 0.0542], ["Ga", 0.3327, 0.4996, 0.0541], ["Ga", 0.4977, 0.8333, 0.0543], ["Ga", 0.4992, 0.3325, 0.0535], ["Ga", 0.6669, 0.6646, 0.0547], ["Ga", 0.8349, 0.0015, 0.055], ["Ga", 0.6681, 0.1668, 0.0544], ["Ga", 0.8341, 0.4997, 0.0537], ["Ga", 0.0011, 0.8334, 0.0532], ["Ga", 0.0011, 0.3343, 0.0535], ["N", 0.0, 0.5, 0.0671], ["N", 0.1667, 0.8333, 0.0671], ["N", 0.0, 0.0, 0.0671], ["N", 0.1667, 0.3333, 0.0671], ["N", 0.3333, 0.6667, 0.0671], ["N", 0.3333, 0.1667, 0.0671], ["N", 0.5, 0.5, 0.0671], ["N", 0.6667, 0.8333, 0.0671], ["N", 0.5, 0.0, 0.0671], ["N", 0.6667, 0.3333, 0.0671], ["N", 0.8333, 0.6667, 0.0671], ["N", 0.8333, 0.1667, 0.0671], ["Ga", 0.0, 0.5, 0.1077], ["Ga", 0.1667, 0.8333, 0.1077], ["Ga", 0.0, 0.0, 0.1077], ["Ga", 0.1667, 0.3333, 0.1077], ["Ga", 0.3333, 0.6667, 0.1077], ["Ga", 0.3333, 0.1667, 0.1077], ["Ga", 0.5, 0.5, 0.1077], ["Ga", 0.6667, 0.8333, 0.1077], ["Ga", 0.5, 0.0, 0.1077], ["Ga", 0.6667, 0.3333, 0.1077], ["Ga", 0.8333, 0.6667, 0.1077], ["Ga", 0.8333, 0.1667, 0.1077], ["N", 0.1667, 0.6667, 0.121], ["N", 0.3333, 1.0, 0.121], ["N", 0.1667, 0.1667, 0.121], ["N", 0.3333, 0.5, 0.121], ["N", 0.5, 0.8333, 0.121], ["N", 0.5, 0.3333, 0.121], ["N", 0.6667, 0.6667, 0.121], ["N", 0.8333, 1.0, 0.121], ["N", 0.6667, 0.1667, 0.121], ["N", 0.8333, 0.5, 0.121], ["N", 0.0, 0.8333, 0.121], ["N", 1.0, 0.3333, 0.121], ["Ga", 0.1667, 0.6667, 0.1616], ["Ga", 0.3333, 1.0, 0.1616], ["Ga", 0.1667, 0.1667, 0.1616], ["Ga", 0.3333, 0.5, 0.1616], ["Ga", 0.5, 0.8333, 0.1616], ["Ga", 0.5, 0.3333, 0.1616], ["Ga", 0.6667, 0.6667, 0.1616], ["Ga", 0.8333, 1.0, 0.1616], ["Ga", 0.6667, 0.1667, 0.1616], ["Ga", 0.8333, 0.5, 0.1616], ["Ga", 0.0, 0.8333, 0.1616], ["Ga", 1.0, 0.3333, 0.1616], ["N", 0.0, 0.5, 0.1749], ["N", 0.1667, 0.8333, 0.1749], ["N", 0.0, 0.0, 0.1749], ["N", 0.1667, 0.3333, 0.1749], ["N", 0.3333, 0.6667, 0.1749], ["N", 0.3333, 0.1667, 0.1749], ["N", 0.5, 0.5, 0.1749], ["N", 0.6667, 0.8333, 0.1749], ["N", 0.5, 0.0, 0.1749], ["N", 0.6667, 0.3333, 0.1749], ["N", 0.8333, 0.6667, 0.1749], ["N", 0.8333, 0.1667, 0.1749], ["Ga", 0.0, 0.5, 0.2155], ["Ga", 0.1667, 0.8333, 0.2155], ["Ga", 0.0, 0.0, 0.2155], ["Ga", 0.1667, 0.3333, 0.2155], ["Ga", 0.3333, 0.6667, 0.2155], ["Ga", 0.3333, 0.1667, 0.2155], ["Ga", 0.5, 0.5, 0.2155], ["Ga", 0.6667, 0.8333, 0.2155], ["Ga", 0.5, 0.0, 0.2155], ["Ga", 0.6667, 0.3333, 0.2155], ["Ga", 0.8333, 0.6667, 0.2155], ["Ga", 0.8333, 0.1667, 0.2155], ["N", 0.1667, 0.6667, 0.2287], ["N", 0.3333, 1.0, 0.2287], ["N", 0.1667, 0.1667, 0.2287], ["N", 0.3333, 0.5, 0.2287], ["N", 0.5, 0.8333, 0.2287], ["N", 0.5, 0.3333, 0.2287], ["N", 0.6667, 0.6667, 0.2287], ["N", 0.8333, 1.0, 0.2287], ["N", 0.6667, 0.1667, 0.2287], ["N", 0.8333, 0.5, 0.2287], ["N", 0.0, 0.8333, 0.2287], ["N", 1.0, 0.3333, 0.2287], ["H", 0.3333, 1.0, 0.2499], ["H", 0.1667, 0.1667, 0.2499], ["H", 0.3333, 0.5, 0.2499], ["H", 0.5, 0.8333, 0.2499], ["H", 0.6667, 0.6667, 0.2499], ["H", 0.6667, 0.1667, 0.2499], ["H", 0.8333, 0.5, 0.2499], ["H", 0.0, 0.8333, 0.2499], ["H", 1.0, 0.3333, 0.2499], ["B", 0.3932, 0.8077, 0.7146], ["B", 0.175, 0.8289, 0.6906], ["Mg", 0.7284, 0.3563, 0.8039], ["B", 0.9961, 0.4467, 0.8326], ["O", 0.663, 0.1531, 0.8101], ["Mg", 0.8708, 0.3183, 0.6989], ["O", 0.3148, 0.8393, 0.8212], ["Mg", 0.9612, 0.8165, 0.9426], ["B", 0.5698, 0.1844, 0.9515], ["B", 0.2419, 0.7727, 0.7581], ["Mg", 0.1054, 0.739, 0.8076], ["O", 0.5137, 0.5943, 0.866], ["O", 0.0798, 0.5114, 0.6169], ["O", 0.8546, 0.0957, 0.855], ["O", 0.5018, 0.0561, 0.9654], ["O", 0.4622, 0.2663, 0.6604], ["O", 0.6771, 0.3419, 0.621], ["O", 0.9249, 0.4697, 0.6705], ["B", 0.1229, 0.4351, 0.8974], ["Mg", 0.9677, 0.9665, 0.6886], ["O", 0.6683, 0.1474, 0.8824], ["Mg", 0.214, 0.0504, 0.7753], ["Mg", 0.6278, 0.51, 0.8548], ["Mg", 0.1448, 0.7146, 0.9239], ["O", 0.4094, 0.106, 0.7809], ["O", 0.0958, 0.1752, 0.6717], ["Mg", 0.6184, 0.4676, 0.6372], ["B", 0.2539, 0.2513, 0.9477], ["O", 0.8785, 0.1522, 0.9633], ["Mg", 0.0279, 0.3384, 0.9459], ["B", 0.2537, 0.3404, 0.8078], ["B", 0.1686, 0.3675, 0.8524], ["Mg", 0.7546, 0.1937, 0.8453], ["O", 0.7116, 0.1708, 0.6772], ["Mg", 0.8276, 0.4895, 0.9469], ["O", 0.861, 0.691, 0.759], ["O", 0.0315, 0.878, 0.6588], ["Mg", 0.1342, 0.5532, 0.6839], ["O", 0.0539, 0.3676, 0.8429], ["Mg", 0.0316, 0.8402, 0.7389], ["O", 0.5664, 0.3681, 0.8242], ["Mg", 0.4026, 0.431, 0.8966], ["O", 0.2583, 0.4571, 0.7977], ["B", 0.6726, 0.5884, 0.6901], ["O", 0.9177, 0.7289, 0.8074], ["Mg", 0.7576, 0.5105, 0.742], ["B", 0.2754, 0.9097, 0.8401], ["Mg", 0.9539, 0.6629, 0.6701], ["O", 0.3366, 0.8659, 0.9121], ["O", 0.4359, 0.0496, 0.6433], ["O", 0.4398, 0.1713, 0.7161], ["O", 0.8482, 0.1821, 0.6213], ["O", 0.93, 0.9434, 0.728], ["O", 0.6305, 0.8056, 0.617], ["O", 0.8032, 0.6911, 0.6842], ["B", 0.862, 0.5977, 0.8953], ["O", 0.1445, 0.8613, 0.6183], ["O", 0.1792, 0.3087, 0.9628], ["Mg", 0.3497, 0.6806, 0.8031], ["Mg", 0.7975, 0.3022, 0.6446], ["O", 0.7929, 0.4686, 0.908], ["O", 0.8655, 0.4133, 0.7327], ["O", 0.4893, 0.5153, 0.9637], ["O", 0.9924, 0.4822, 0.9611], ["O", 0.5127, 0.7909, 0.6578], ["O", 0.2337, 0.6568, 0.7697], ["Mg", 0.4183, 0.2287, 0.8484], ["B", 0.9108, 0.7728, 0.7818], ["O", 0.8293, 0.8685, 0.8532], ["Mg", 0.48, 0.9755, 0.8819], ["Mg", 0.4713, 0.3072, 0.7893], ["O", 0.1375, 0.8616, 0.8429], ["O", 0.5169, 0.1789, 0.9264], ["O", 0.299, 0.3763, 0.6868], ["O", 0.1729, 0.566, 0.9076], ["B", 0.8276, 0.3117, 0.7527], ["O", 0.1849, 0.7497, 0.6698], ["O", 0.4602, 0.4659, 0.6194], ["O", 0.6743, 0.3073, 0.9635], ["O", 0.2746, 0.2749, 0.9212], ["Mg", 0.4055, 0.5982, 0.6764], ["O", 0.5043, 0.9239, 0.7031], ["Mg", 0.4521, 0.3424, 0.6973], ["O", 0.0023, 0.3216, 0.906], ["Mg", 0.3362, 0.0057, 0.9386], ["O", 0.5064, 0.3481, 0.8793], ["O", 0.8243, 0.6177, 0.8697], ["O", 0.9103, 0.0852, 0.7644], ["O", 0.7912, 0.6513, 0.6231], ["B", 0.0642, 0.9106, 0.6321], ["O", 0.3337, 0.673, 0.7053], ["O", 0.1631, 0.8265, 0.7694], ["O", 0.1558, 0.3385, 0.6197], ["O", 0.3271, 0.1687, 0.6208], ["B", 0.302, 0.0578, 0.7162], ["O", 0.4413, 0.5884, 0.9217], ["O", 0.2051, 0.0405, 0.7342], ["O", 0.0626, 0.7604, 0.7069], ["O", 0.7206, 0.177, 0.748], ["Mg", 0.6309, 0.2948, 0.8963], ["O", 0.8586, 0.396, 0.8366], ["Mg", 0.8415, 0.1321, 0.894], ["O", 0.8519, 0.0163, 0.9229], ["O", 0.6309, 0.4944, 0.7113], ["O", 0.2347, 0.5227, 0.6521], ["B", 0.4348, 0.5846, 0.9495], ["O", 0.947, 0.9719, 0.9629], ["O", 0.7409, 0.95, 0.8167], ["B", 0.8891, 0.0446, 0.9489], ["B", 0.1504, 0.3, 0.6867], ["B", 0.512, 0.7872, 0.6301], ["B", 0.9339, 0.9898, 0.7543], ["Mg", 0.098, 0.4674, 0.7811], ["B", 0.8141, 0.9701, 0.8431], ["Mg", 0.5069, 0.0913, 0.6842], ["Mg", 0.2989, 0.8492, 0.6392], ["Mg", 0.6632, 0.9686, 0.6789], ["Mg", 0.9371, 0.7855, 0.8472], ["O", 0.1556, 0.8461, 0.9575], ["O", 0.2779, 0.971, 0.6929], ["Mg", 0.5467, 0.1782, 0.7506], ["Mg", 0.3037, 0.3211, 0.6428], ["O", 0.5729, 0.5696, 0.6699], ["O", 0.6372, 0.3683, 0.7677], ["O", 0.2136, 0.4158, 0.8789], ["O", 0.2718, 0.2454, 0.7931], ["O", 0.3918, 0.7689, 0.6159], ["B", 0.155, 0.4601, 0.6298], ["O", 0.2405, 0.3172, 0.8373], ["O", 0.536, 0.8677, 0.7899], ["Mg", 0.4755, 0.0066, 0.8034], ["O", 0.0146, 0.9907, 0.6187], ["O", 0.3318, 0.8434, 0.7366], ["Mg", 0.9484, 0.107, 0.642], ["O", 0.4923, 0.8006, 0.8734], ["Mg", 0.7702, 0.1045, 0.7832], ["O", 0.3826, 0.0321, 0.8518], ["O", 0.8329, 0.6521, 0.9632], ["O", 0.8166, 0.9519, 0.6655], ["O", 0.2923, 0.162, 0.962], ["Mg", 0.3795, 0.71, 0.9068], ["B", 0.6051, 0.8521, 0.8114], ["Mg", 0.7425, 0.7658, 0.6489], ["O", 0.0705, 0.3511, 0.6971], ["B", 0.5164, 0.7112, 0.8577], ["O", 0.525, 0.7341, 0.828], ["O", 0.9714, 0.7065, 0.9108], ["O", 0.0818, 0.5586, 0.8167], ["B", 0.4141, 0.1599, 0.6408], ["O", 0.8973, 0.3411, 0.7779], ["O", 0.3753, 0.6585, 0.962], ["O", 0.9872, 0.9229, 0.7754]]}, "definitions": "The barrier for holes is the channel's valence edge less the insulator's, and that for electrons is the insulator's conduction edge less the channel's. By our own rule, the glass's valence edge passes over one filled level for every 20 anions, which in oxides usually puts it 0.2 to 0.7 eV under the highest, and with nitrogen can put it further. Its conduction edge passes over up to as many empty levels that are spread over fewer than ten atoms.", "run_times": ["r²SCAN and HSE06 on the channel's crystal (4 atoms): 11 s on 16 vCPUs (Intel Xeon).", "melt, quench and vibrations of the glass with PET-MAD, 6 runs (132 atoms): 3,853 to 4,611 s each on 4 vCPUs (AMD EPYC).", "r²SCAN relaxation of the glass in the DFT code, 6 runs (132 atoms): 146 to 517 s each on 16 vCPUs (AMD EPYC, Intel Xeon).", "levels of the glass in the DFT code, once with HSE06 and twice with dielectric-dependent PBE0, 6 runs (132 atoms): 343 to 592 s each on 16 vCPUs (Intel Xeon).", "melt and quench of the insulator on the channel with PET-MAD, 10 runs (320 atoms): 1,095 to 2,687 s each on 16 vCPUs (AMD EPYC, Intel Xeon).", "r²SCAN relaxation of the stack in the DFT code, 10 runs (410 atoms): 378 to 1,210 s each on 16 vCPUs (AMD EPYC, Intel Xeon)."]}